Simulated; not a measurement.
{"formula": "Fe3Sn2", "space_group": "R-3m", "property": "the elastic constants, and the bulk, shear and Young's moduli, in a hybrid", "method": {"name": "small strains in a hybrid, starting from the crystal as relaxed in PBE0", "program": "dft", "run_in": "PBE0", "as_run": ["There are no elastic constants in PBE0. A strained cell's energy doesn't fit a stress that is linear in the strain, as happens near an instability. That was in r²SCAN at PBE0's lattice, where the cells are first relaxed, so none was run in PBE0."], "in_general": "The crystal is strained slightly along each independent direction, in the hybrid that relaxed it and its own magnetic order. Each cell's atoms are relaxed on a coarse k-mesh, and r²SCAN's change of stress on a fine one corrects for that, except in a magnetic or correlated insulator, or where a strain nearly closes r²SCAN's gap. The moduli are Hill's means at 0 K. The DFT code relaxes the crystal and each strained cell's atoms, and gives the stresses. Our own scripts combine them and fit the constants."}, "values": {"bulk_modulus_in_GPa": null, "shear_modulus_in_GPa": null, "Young's_modulus_in_GPa": null}, "structure": {"cell": {"a": 5.388, "c": 20.608}, "sites": [["Fe", "18h", 0.1608, 0.8392, 0.445], ["Sn", "6c", 0, 0, 0.1039], ["Sn", "6c", 0, 0, 0.3309]], "relaxed_in": "PBE0", "starting_structure": "a calculated one from the Materials Project"}, "notes_on_the_results": {"notes": ["There are no elastic constants in PBE0. A strained cell's energy doesn't fit a stress that is linear in the strain, as happens near an instability. That was in r²SCAN at PBE0's lattice, where the cells are first relaxed, so none was run in PBE0."]}, "run_times": {"this_calculation": ["r²SCAN relaxation in a fixed cell for the elastic constants, 5 runs (10 atoms, 11×11×11 k-mesh, spin-polarised): from 2.9 min (6 steps) to 17 min (9 steps) on 16 vCPUs, summing to 46 min."]}}